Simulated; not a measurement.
{"formula": "ScAsS3", "space_group": "Pnma", "property": "dielectric response", "method": {"name": "r²SCAN perturbation theory for the field, and r²SCAN+rVV10 finite displacements for the vibrations, at 0 K", "program": "dft", "known_error": "In our tests against measurements, in r²SCAN, electronic permittivities over 5, in transition metals' compounds, were typically 16% too high (12 crystals), and static ones under 20 in those compounds were 13% off (10, mostly measured at room temperature)."}, "notes": ["In our tests on crystals that have gaps under 1.5 eV and no Pb or Bi, the electronic permittivity was up to 40% off.", "The indices and the reflectance, at normal incidence, hold well below the gap and above the vibrations, and the polarisability is by Clausius and Mossotti's relation. A single permittivity is a mean over directions, and the single index and the reflectance follow from the mean electronic permittivity. The principal indices are listed lowest first, and the birefringence is their spread.", "Tensors have x along a and y in the plane of a and b, and a Born tensor is that of the atom at its site's listed position, with a row for each direction of the field. An element's sites are numbered in the structure's order.", "The listed frequencies are harmonic, at Γ and transverse, with each degenerate set given once. Stability away from Γ wasn't calculated."], "caution": "Some of these results are doubtful; see the notes after them.", "values": {"static_permittivity": 16.1, "electronic_permittivity": 7.58, "ionic_permittivity": 8.49, "refractive_index": 2.75, "principal_refractive_indices": [2.563, 2.675, 3.004], "birefringence": 0.441, "reflectance_below_the_gap": 0.218, "electronic_polarisability_Å3_per_formula_unit": 18.2, "static_permittivity_tensor": [[13.6, 0, 0], [0, 20.8, 0], [0, 0, 13.8]], "electronic_permittivity_tensor": [[7.15, 0, 0], [0, 9.02, 0], [0, 0, 6.57]], "born_charges_e": [{"site": "Sc", "mean": 3.51, "tensor": [[4.57, 0, 1.04], [0, 4.18, 0], [0.54, 0, 1.77]]}, {"site": "As", "mean": 2.77, "tensor": [[1.31, 0, -0.06], [0, 4.08, 0], [-0.15, 0, 2.93]]}, {"site": "S1", "mean": -2.07, "tensor": [[-2.3, 0, -0.25], [0, -2.22, 0], [0.23, 0, -1.68]]}, {"site": "S2", "mean": -1.67, "tensor": [[-0.88, 0, -0.32], [0, -3.34, 0], [0.18, 0, -0.77]]}, {"site": "S3", "mean": -2.55, "tensor": [[-2.7, 0, 0.31], [0, -2.7, 0], [0.07, 0, -2.25]]}], "infrared_active_frequencies_cm-1": [35, 43, 60, 91, 103, 156, 157, 204, 218, 230, 238, 263, 267, 275, 300, 301, 310, 327, 354, 355, 361, 388], "permittivity_that_each_adds": [0.12, 0.01, 1.74, 0.48, 0.13, 0.0, 0.01, 0.93, 1.91, 0.06, 0.06, 0.96, 0.72, 0.0, 0.55, 0.03, 0.31, 0.17, 0.01, 0.17, 0.12, 0.0], "other_optical_frequencies_cm-1": [42, 70, 72, 73, 76, 82, 89, 98, 103, 105, 133, 133, 204, 207, 211, 215, 215, 220, 229, 233, 237, 237, 261, 262, 263, 273, 276, 302, 309, 313, 335, 347, 352, 363, 371], "highest_polar_longitudinal_frequency_cm-1": 389}, "structure": {"cell": {"a": 9.532, "b": 3.614, "c": 12.889}, "sites": [["Sc", "4c", 0.1503, 0.25, 0.0364], ["As", "4c", 0.0607, 0.25, 0.639], ["S", "4c", 0.1624, 0.25, 0.478], ["S", "4c", 0.304, 0.25, 0.2062], ["S", "4c", 0.4926, 0.25, 0.6183]], "relaxed_in": "r²SCAN+rVV10", "starting_structure": "a calculated one from the Alexandria database"}, "ground_state": {"method": "r²SCAN+rVV10", "program": "dft", "energy_above_hull_meV_per_atom": 48, "magnetic_order": "none"}, "notes_on_the_results": {"notes": ["The least direct gap is only 1.08 eV in r²SCAN+rVV10, whose gaps are usually too narrow, so the electronic permittivity and the figures that grow with it may be too large. In our tests r²SCAN's ε∞ was 7% above measurement in GaAs, but 29% in Cu₂O, whose band edge has d states.", "Of the 8.49 that the ions add to the mean permittivity, 1.91 comes from the vibration at 218 cm⁻¹ (kinetic energy 82% S and 16% As), 1.74 from that at 60 cm⁻¹ (43% S, 32% As and 25% Sc) and 0.96 from that at 263 cm⁻¹ (60% S and 39% Sc). The lowest vibration that adds 0.1 or more is at 35 cm⁻¹ (42% S, 40% As and 18% Sc), and adds 0.12. The polar vibrations' mean frequency, weighted by what each adds and taken over inverse squares, is 106 cm⁻¹.", "The lowest optical vibration's kinetic energy is 42% S, 40% As and 18% Sc, and the highest one's 55% S, 35% Sc and 10% As.", "The structure's symmetry forbids piezoelectricity.", "The remaining notes are on the crystal's structure and ground state.", "At its size, the gap in r²SCAN+rVV10 is typically 20 to 40% too narrow, by our tests, and can be under half the real one."]}, "run_times": {"this_property": ["r²SCAN+rVV10 finite-difference Γ-point phonons with their ground state (20 atoms, 60 k-points): 3.0 min on 16 vCPUs (AMD EPYC).", "r²SCAN DFPT permittivity and Born charges with their ground state (20 atoms, 60 k-points, further k-points of its own for the field's response): 1.7 min on 16 vCPUs (AMD EPYC).", "Together these used 75 vCPU-minutes."]}}